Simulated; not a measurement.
{"formula": "Ge2W9O27", "space_group": "Cm", "property": "Bader charges", "method": {"name": "r²SCAN+U (U = 3 eV on W), with Bader's analysis of the density", "program": "our DFT code", "known_error": "In our tests on over 100 crystals, our DFT code's and VASP's mean charges of an element differed by 0.01 e in the median, and by about 0.3 e at most, in perchlorates, where our DFT code's match a calculation with all the electrons."}, "notes": ["Sites are numbered by element in the order of the structure's list, and are given only where an element's atoms differ by 0.05 e or more.", "A Bader charge is not an oxidation state: in a salt it's usually smaller, and in an alloy it also counts how the atoms share the space.", "Our own script averages the atoms' charges, and gives any maximum of the density on a bond between two like atoms of a non-metal or metalloid to those atoms.", "Electrons between the atoms, as in an electride, count as an atom's unless the density has a maximum there.", "The values leave out spin–orbit coupling.", "The remaining notes are on the crystal's structure and ground state.", "The magnetic orders were compared without spin–orbit coupling, which is strong on W, and can change which is lowest.", "r²SCAN+U can choose the wrong magnetic order, or give one to a crystal that really has none.", "A U can give moments to a compound with one d electron that really has none, as it does the metal SrVO₃, and VO₂, whose ions really pair."], "caution": "The crystal's structure or ground state is in some doubt; see the notes after the results.", "values": {"mean_charges_e": {"Ge": 1.36, "W": 3.12, "O": -1.14}, "charges_of_unlike_sites_e": {"W1": 3.18, "W2": 2.9, "W3": 2.9, "W4": 3.18, "W5": 3.18, "W6": 3.19, "O1": -1.12, "O2": -1.17, "O3": -1.11, "O4": -1.14, "O5": -1.15, "O6": -1.08, "O7": -1.11, "O8": -1.11, "O9": -1.26, "O10": -1.12, "O11": -1.14, "O12": -1.12, "O13": -1.27, "O14": -1.1, "O15": -1.1}, "mean_basin_volumes_Å3": {"Ge": 23.1, "W": 9.2, "O": 14.5}}, "structure": {"cell": {"a": 7.523, "b": 12.853, "c": 11.351, "beta": 90}, "sites": [["Ge", "2a", 0, 0, 0], ["Ge", "2a", 0.2133, 0, 0.2858], ["W", "2a", 0.5964, 0, 0.6249], ["W", "2a", 0.6061, 0, 0.9569], ["W", "2a", 0.6165, 0, 0.2925], ["W", "4b", 0.3498, 0.2405, 0.9592], ["W", "4b", 0.3707, 0.2584, 0.2936], ["W", "4b", 0.3815, 0.2609, 0.6267], ["O", "2a", 0.6029, 0, 0.4558], ["O", "2a", 0.606, 0, 0.1257], ["O", "2a", 0.617, 0, 0.7954], ["O", "4b", 0.1105, 0.2203, 0.9606], ["O", "4b", 0.1124, 0.2204, 0.2922], ["O", "4b", 0.1163, 0.2122, 0.6268], ["O", "4b", 0.2899, 0.3946, 0.6228], ["O", "4b", 0.3007, 0.3943, 0.291], ["O", "4b", 0.3262, 0.403, 0.9665], ["O", "4b", 0.3614, 0.256, 0.7947], ["O", "4b", 0.3636, 0.2492, 0.126], ["O", "4b", 0.3665, 0.25, 0.4586], ["O", "4b", 0.3947, 0.0973, 0.2906], ["O", "4b", 0.4199, 0.1054, 0.9574], ["O", "4b", 0.4366, 0.109, 0.6292]], "relaxed_in": "r²SCAN+U (U = 3 eV on W)", "starting_structure": "a calculated one from the Materials Project"}, "ground_state": {"method": "r²SCAN+U", "program": "our DFT code", "energy_above_hull_meV_per_atom": 55, "magnetic_order": "ferrimagnetic", "kind_of_order_is_decided_in_this_method": false}, "notes_on_the_results": {"notes": ["The basins leave out 5% of the cell, where the density is under 0.001 electrons per bohr³.", "The remaining notes are on the crystal's structure and ground state.", "The crystal's relaxation began in space group C2/m with 38 atoms in the primitive cell, and didn't keep that symmetry.", "The magnetic order is undecided, since the lowest states are too close to rank with confidence.", "The ground state's Fermi level lies about 0.7 eV above a gap of about 0.3 eV, with 2 electrons between them for every 38 atoms.", "The crystal comes out as a metal with its U, which suits insulators: a U favours moments, and an order of charges or orbitals that would open a gap can be missed."]}, "run_times": {"this_property": ["Our DFT code, r²SCAN+U single point with Bader charges (38 atoms, 180 k-points, spin-polarised): 5.2 min on 16 vCPUs (AMD EPYC)."]}}